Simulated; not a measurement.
{"formula": "CsCuBr3", "space_group": "C222_1", "property": "refractive index and optical absorption", "method": {"name": "r²SCAN+rVV10 by independent particles, moved to HSE06's gap, without excitons, local fields, phonons or spin–orbit coupling", "program": "dft", "known_error": "We have no test on magnets, and in our tests on 54 other crystals with direct gaps over 1.2 eV, it missed the refractive index measured below the gap by 3% on average."}, "notes": ["The onsets share the error of HSE06's gap. In our tests on 44 magnetic insulators of 3d metals, HSE06 missed the measured gap, mostly an edge of absorption, by 0.7 eV on average, and was usually too wide.", "The remaining notes are on the crystal's structure and ground state.", "Without a U, the gap in r²SCAN+rVV10 of a compound with moments on an open d shell can be several times too narrow.", "r²SCAN+rVV10 can choose the wrong magnetic order, or give one to a crystal that really has none."], "caution": "Some of these results are doubtful; see the notes after them.", "structure": {"cell": {"a": 7.548, "b": 12.675, "c": 12.459}, "sites": [["Cs", "4a", 0.0191, 0, 0], ["Cs", "4b", 0, 0.6756, 0.25], ["Cu", "8c", 0.0107, 0.3431, 0.1227], ["Br", "4a", 0.5114, 0, 0], ["Br", "4b", 0, 0.1902, 0.25], ["Br", "8c", 0.2079, 0.2613, 0.4884], ["Br", "8c", 0.2445, 0.4245, 0.2265]], "relaxed_in": "r²SCAN+rVV10", "starting_structure": "a calculated one from the Materials Project"}, "values": {"refractive_index_at_long_wavelengths": 2.38, "electronic_permittivity": 5.65, "refractive_index_at_589_nm": 3.29, "refractive_index_at_589_nm_by_polarisation": {"along a": 3.13, "along b": 3.47, "along c": 3.51}, "birefringence_at_long_wavelengths": 0.409, "birefringence_at_589_nm": 0.377, "abbe_number": null, "onset_of_direct_absorption_at_1_per_μm_eV": 1.83, "onset_above_band_gap_eV": 0.03, "onset_of_direct_absorption_at_10_per_μm_eV": 1.93, "direct_absorption_at_589_nm_per_μm": 38, "efficiency_of_an_ideal_solar_cell_0.5_μm_thick_by_direct_absorption_percent": 26.2}, "ground_state": {"method": "r²SCAN+rVV10", "program": "dft", "energy_above_hull_meV_per_atom": 0, "magnetic_order": "antiferromagnetic"}, "notes_on_the_results": {"notes": ["Every transition is moved up by 1.18 eV, which makes the least direct gap 1.80 eV, as in HSE06. That is also its band gap.", "The transition across r²SCAN+rVV10's least direct gap is weak: its Kane energy 2|p|²/m is 0.04 eV, as a mean over polarisations (0.13 along a, 0.00 along b and 0.00 along c). No transition at that point up to 3.0 eV higher has a mean Kane energy of 1 eV.", "Some polarisation reaches 1 per μm at 1.80 eV, and at 1.90 eV all of them do, a spread of 0.10 eV. By axis, it is first reached at 1.80 eV along a, 1.83 eV along b and 1.90 eV along c.", "Up to 9 eV, the mean ε₂, smoothed by 0.1 eV, has peaks of 11 at 2.2 eV, 0.79 at 4.3 eV and 1.1 at 4.9 eV.", "Light of 589 nm lies above the direct gap, so the index there is the real part of a complex one, which we haven't tested and which can change fast with the wavelength. The mean index doesn't rise from 656 nm to 486, where it is 3.75 and 1.50, so it has no Abbe number.", "Sunlight (AM1.5G) offers 19.6 mA/cm² above the band gap of 1.80 eV, of which a film 500 nm thick on a mirror, with no reflection at its front, absorbs 19.0. With only the radiative loss of a perfect absorber with that gap, a film's efficiency would be 26.2%. That is as uncertain as the absorption near the edge.", "The shift exceeds the gap that it corrects, so the strength of the absorption near the edge is uncertain. Where that absorption is strong, the index is uncertain too, even at long wavelengths. In a magnet one shift for all transitions is crude, and those within an ion's own shell, which colour many such crystals, are missing."]}, "run_times": {"this_property": ["HSE06 single point with band energies (40 atoms, 4 k-points, bands at 7 k-points, spin-polarised): 1.8 min on 32 vCPUs (AMD EPYC).", "r²SCAN+rVV10 single point with independent-particle optics (40 atoms, 45 k-points, 404 bands, k·p interpolation between the k-points, spin-polarised): 4.6 min on 16 vCPUs (AMD EPYC).", "r²SCAN+rVV10 single point with independent-particle optics (40 atoms, 45 k-points, 1 k-point for the optics, 62 empty bands, spin-polarised): 2.7 min on 16 vCPUs (AMD EPYC).", "Together these used 2.9 vCPU-hours."]}}